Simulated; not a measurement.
{"property": "XPS core-level shifts at a defect", "host": "wurtzite GaN", "formula": "GaN", "space_group": "P6_3mc", "defect": "an interstitial Pt", "symbol": "Pt_i(+2)", "charge": 2, "series": ["Core-level shifts of the host's atoms around an interstitial guest in wurtzite GaN"], "method": "Every value is calculated by DFT, and not measured, in the plane-wave PAW program VASP 6.6.1. The cell has 156 sites, on a lattice from r²SCAN in our DFT code, with one mean-value k-point, a cutoff of 410 eV, a finer grid for the density than usual and the PAW files Ga_d_GW, N and Pt. The start is the lowest state of this charge in an earlier search of many sites, shapes and spins, in r²SCAN and HSE06. Its relaxation is in the meta-GGA r²SCAN, as a closed shell. That state's bonds, charges and core levels are used to choose at most three atoms, within 5.5 Å of the defect. On that structure, r²SCAN, the screened hybrid HSE06 and the GGA PBEsol give each one's binding energy as the difference of two total energies (ΔSCF), without and with a whole core hole. Its electron leaves the cell, the valence electrons relax, and the atoms and the other core electrons are held. The hole has no spin, and there is no spin–orbit coupling. Such an energy holds a constant of the PAW file, so only its shift is given, from a reference in the same supercell. Our own code aligns each cell with the perfect one by its far atoms' core levels, and takes out the potential of a charged defect's images, as Kumagai and Oba's point charges (Phys. Rev. B 89, 195205) in the crystal's calculated static permittivity. Bader charges are from critic2, with the smooth valence density summed in the whole density's basins, so they can differ from all-electron ones. The warm-ups start from neutral atoms' density, which in a charged cell draws a harmless warning from VASP's mixer (BRMIX).", "definitions": "A positive shift is to a higher binding energy. It's that between two peaks of one sample, with one Fermi level, in the limit of few defects. A defect that moves the Fermi level also moves all the peaks together, which isn't counted. A charged defect's own potential is counted, with no screening by free carriers or by a nearby defect of the other sign. The initial-state part is from the Kohn–Sham core level in the ground state, and the screening part is the rest, which is negative where the electrons screen the hole better than at the reference. The final state is the one that an SCF with a closed shell reached, and there are no satellites, widths or intensities. Few atoms lie beside a dilute defect, so a shift doesn't show that its peak could be seen. A small v is a vacancy.", "lab_check": "This method missed its lab check, whose mark was a mean miss of 25%. On 36 shifts of a host's atom with one or two known bonds changed, r²SCAN's mean miss was 0.63 eV, or 56% of the measured shifts' mean size (59% in HSE06 and 52% in PBEsol). Of the 34 that were measured at 0.3 eV or more, it gave 33 the right sign and 1 almost no shift, but it gave the smaller shift of Si–H in silicon the wrong sign. All are lines of O, C, Si, Ge or As, so no metal's line was checked, and none was measured at a lone defect in a bulk crystal. They are of the same bond at a surface, at an interface or in a film, where its strain, screening and charge differ. Our shift was too large in 13 of the 14 where our defect was charged (mostly O–H), and too small in 15 of the 22 where it was neutral. On 6 shifts between two forms of a guest, mostly in heavily doped or implanted samples, r²SCAN's mean miss was 2.55 eV (89%), with every sign right. Most of that miss is from two shifts in SiO₂ between forms of opposite charge, which it made about 2.5 times too large.", "known_error": "In our tests in r²SCAN, a cell about twice as large moved 35 shifts at 16 charged defects by a mean 0.02 eV (1.5% of their mean size) and at most 0.08, and 12 shifts at 6 neutral ones by a mean 0.04 eV (6%) and at most 0.15, at a deep defect in silicon. A cutoff of 600 eV with harder PAW files for the light elements moved 20 shifts by a mean 0.01 eV (0.7%). Like atoms' core levels in the perfect cells differ by up to 0.04 eV, and mostly by under 0.01, so a shift of under 0.1 eV means little. Searching 47 defects again, with three times the random moves, found a state that was over 0.1 eV lower at 5 of their 154 stable charges (3%), all in oxides.", "lines": [{"line": "Pt 4f", "atom": "Pt1", "which": "the defect's own Pt", "neighbours_in_r²SCAN": "3 N at 1.81 to 2.19 Å and 4 Ga at 2.32 to 2.66 Å", "Bader_charge_in_r²SCAN_e": 0.12, "against": "the line of Pt_i(0) in the same crystal", "no_value": {"r²SCAN": "With the core hole, the far atoms feel about half of the usual charge or less, by a rough test of ours. So unless a filled defect level is only polarised, the valence band may have given the defect much of an electron, leaving a hole spread over the cell, whose energy this cell can't give."}}, {"line": "N 1s", "atom": "N2", "which": "the N whose bonds the defect changes most, or one of several such, which is on or near a site of its own, 1.8 Å from the nearest part of the defect", "neighbours_in_r²SCAN": "1 Pt at 1.81 Å and 2 Ga at 1.89 to 1.97 Å", "Bader_charge_in_r²SCAN_e": -1.05, "against": "the line of N in the perfect crystal", "no_value": {"r²SCAN": "With the core hole, the far atoms feel about half of the usual charge or less, by a rough test of ours. So unless a filled defect level is only polarised, the valence band may have given the defect much of an electron, leaving a hole spread over the cell, whose energy this cell can't give."}}, {"line": "Ga 2p", "atom": "Ga5", "which": "the Ga whose bonds the defect changes most, or one of several such, which is on or near a site of its own, 2.3 Å from the nearest part of the defect", "neighbours_in_r²SCAN": "3 N at 1.86 to 2.08 Å and 1 Pt at 2.32 Å", "Bader_charge_in_r²SCAN_e": 1.48, "against": "the line of Ga in the perfect crystal", "shift_eV": {"r²SCAN": 1.39, "HSE06": 1.5, "PBEsol": 1.32}, "agreement_between_methods": "The three methods agree on the sign. They span 0.18 eV, or 13% of their mean size.", "parts_in_r²SCAN_eV": {"initial_state": 1.68, "screening": -0.29}, "alignment_and_images_included_in_r²SCAN_eV": 0.77, "reference_sites_in_r²SCAN": [{"neighbours": "4 N at 1.95 Å", "Bader_charge_e": 1.61}]}], "structure_in_r²SCAN": {"shape": "One Pt lies between the sites, with 3 N at 1.81 to 2.19 Å and 4 Ga at 2.32 to 2.66 Å. Of the host's other atoms, these have drawn apart: Ga–N from 1.95 to 2.86 Å and Ga–N from 1.95 to 2.87 Å.", "largest_force_eV_per_Å": 0.02, "triplet_above_the_closed_shell_at_this_structure_and_k_point_eV": 0.73, "nearest_and_most_shifted_atoms": {"columns": "atom, x, y and z (Å from the defect's middle), Bader charge (e), and initial-state shift (eV; Ga 2p, N 1s and Pt 4f) from its own site in the perfect crystal, or for one of the defect's own atoms from its reference", "rows": ["Pt1 0.000 0.000 0.000 +0.12 +2.98", "N2 0.010 1.794 -0.253 -1.05 +2.13", "N3 -1.570 -1.519 0.077 -1.50 +1.68", "N4 1.574 -1.520 0.083 -1.50 +1.68", "Ga5 -2.080 0.274 1.002 +1.48 +1.68", "Ga6 2.082 0.276 1.001 +1.48 +1.68", "Ga7 0.006 1.437 -2.192 +1.63 +0.81", "Ga8 -0.002 -2.527 0.838 +1.61 +1.15", "Ga9 1.602 -1.439 -1.925 +1.63 +0.83", "Ga10 -1.598 -1.440 -1.932 +1.62 +0.84", "N11 -1.612 0.417 -2.556 -1.59 +0.71", "N12 1.621 0.417 -2.553 -1.59 +0.70", "N13 -1.657 0.389 2.820 -1.58 +0.97", "N14 1.663 0.390 2.820 -1.58 +0.97", "N15 0.003 -2.358 -2.508 -1.60 +0.67", "Ga16 0.007 3.367 0.786 +1.63 +0.69", "N17 -3.299 1.341 0.091 -1.58 +0.98", "Ga18 -3.245 -2.419 0.758 +1.61 +0.99"]}, "references": {"Pt_i(0)": "One Pt lies between the sites, with 3 N at 2.05 to 2.51 Å and 5 Ga at 2.20 to 2.60 Å. Of the host's other atoms, these have drawn apart: Ga–N from 1.95 to 2.97 Å and Ga–N from 1.95 to 2.94 Å."}, "primitive_cell_Å": ["3.1839 0.0000 0.0000", "-1.5920 2.7574 0.0000", "0.0000 0.0000 5.1846"], "supercell_matrix": [[3, -1, 1], [-2, -3, 2], [1, -2, -2]], "nearest_image_Å": 12.6}, "run_times": ["r²SCAN relaxation in VASP, with core levels and a triplet's single point, 2 runs (157 atoms): 1,364 to 1,494 s each on 16 vCPUs (AMD EPYC, Intel Xeon).", "r²SCAN relaxation of the perfect cell in VASP, with core levels (156 atoms): 701 s on 16 vCPUs (AMD EPYC).", "r²SCAN single point in VASP, and its Bader charges in critic2, 3 runs (156 to 157 atoms): 552 to 605 s each on 16 vCPUs (AMD EPYC, Intel Xeon).", "r²SCAN single points without a core hole and with each, in VASP, from a semilocal warm-up, 4 runs (156 to 157 atoms): 612 to 1,880 s each on 16 vCPUs (AMD EPYC).", "HSE06 single point without a core hole, in VASP, from a semilocal warm-up, 2 runs (156 to 157 atoms): 2,598 to 3,015 s each on 16 vCPUs (AMD EPYC).", "HSE06 single point with a core hole, in VASP, from a semilocal warm-up, 2 runs (156 to 157 atoms): 1,819 to 3,524 s each on 16 vCPUs (AMD EPYC, Intel Xeon).", "PBEsol single points without a core hole and with each, in VASP, from a semilocal warm-up, 2 runs (156 to 157 atoms): 920 to 1,030 s each on 16 vCPUs (AMD EPYC).", "PBEsol single point without a core hole, in VASP, from a semilocal warm-up (156 atoms): 181 s on 16 vCPUs (Intel Xeon)."]}